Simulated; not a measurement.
{"formula": "Zr5Ge2As2", "space_group": "Cmce", "property": "Bader charges", "method": {"name": "r²SCAN, with Bader's analysis of the density", "program": "our DFT code", "known_error": "In our tests on over 100 crystals, our DFT code's and VASP's mean charges of an element differed by 0.01 e in the median, and by about 0.3 e at most, in perchlorates, where our DFT code's match a calculation with all the electrons."}, "notes": ["Sites are numbered by element in the order of the structure's list, and are given only where an element's atoms differ by 0.05 e or more.", "A Bader charge is not an oxidation state: in a salt it's usually smaller, and in an alloy it also counts how the atoms share the space.", "Our own script averages the atoms' charges, and gives any maximum of the density on a bond between two like atoms of a non-metal or metalloid to those atoms.", "Electrons between the atoms, as in an electride, count as an atom's unless the density has a maximum there."], "structure": {"cell": {"a": 13.665, "b": 7.2, "c": 7.145}, "sites": [["Zr", "4a", 0, 0, 0], ["Zr", "16g", 0.1371, 0.1642, 0.3357], ["Ge", "8f", 0, 0.1313, 0.6305], ["As", "8d", 0.2013, 0, 0]], "relaxed_in": "r²SCAN", "starting_structure": "a calculated one from the Alexandria database"}, "values": {"mean_charges_e": {"Zr": 1.35, "Ge": -1.63, "As": -1.74}, "charges_of_unlike_sites_e": {"Zr1": 1.18, "Zr2": 1.39}, "mean_basin_volumes_Å3": {"Zr": 15.6, "Ge": 22.8, "As": 26.1}}, "ground_state": {"method": "r²SCAN", "program": "our DFT code", "energy_above_hull_meV_per_atom": 0, "magnetic_order": "none"}, "run_times": {"this_property": ["Our DFT code, r²SCAN single point with Bader charges (18 atoms, 256 k-points): 25 s on 16 vCPUs (AMD EPYC)."]}}